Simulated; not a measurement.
{"material": "amorphous Ge₃₀Te₃₆Se₃₄", "family": "selector and phase-change alloys", "design": {"base": "Ge", "second": "Se", "second_percent": 34, "third": "Te", "third_percent": 36, "fourth": null, "fourth_percent": 0}, "nominal_atomic_percent": {"Ge": 30.0, "Se": 34.0, "Te": 36.0}, "method": "One cell of this glass, which learned potentials quenched from the melt and DFT then relaxed. One cell's values scatter about the glass's. The melts were cooled under a load, which was chosen to bring six trial glasses near their measured densities. So fast a quench leaves more disorder than a real glass has, and the composition may really crystallise or unmix. VASP then calculated the cells in r²SCAN+rVV10 at one k-point, without spin. A cell counts as relaxed if no force is over 0.15 eV/Å. A learned potential proposes how the ions follow a strain or a field, and directions in which it slides are pinned. That can leave one cell's modulus a fifth too high. The moduli are Voigt's averages, an upper bound. Neighbours are counted within 0.4 Å of the sum of their covalent radii but not across four-membered rings, and their means are over the atoms. The mean bond length averages each kind of bond's median. The formation energy is from the elements' crystals and molecules, whose runs had their own cutoff and k-meshes, with no correction. The electrons' responses are plain r²SCAN's. The spectrum is of independent electrons on a finer mesh, with the empty bands raised by HSE06's shift. Tauc's line is fitted where α is 100,000 to 400,000 per cm. The index is at 1550 nm, from that spectrum alone. The index leaves out the defects' absorption, below the Tauc gap or under 0.25 eV in r²SCAN. A nearly gapless cell's index can be a fifth from the others'.", "check_against_measurements": {"summary": "Against measurements on chalcogenide films and glasses, this method's mean error, and its root-mean-square error in a change, were: density 3% low and 4% (32 cases, and 1 with no value); Young's modulus 14% low and 20% (32 cases); index 7% high and 11% (18 cases); dielectric constant κ 4% high and 24% (8 cases, and 2 with no value); Tauc gap 22% low and 29% (27 cases). Over amorphous materials of all sorts, they were 1% high and 2% for 50 bond lengths, and 1% high and 13% for 53 coordination numbers. Between like materials the Tauc gap did no better than predicting no change. There were too few cases to judge dielectric constant κ. No formation energy or thermal conductivity was compared.", "properties": {"density": {"bar": "met", "least_change_taken_as_resolved": "10%"}, "Young's modulus": {"bar": "missed, with an error in a change of 20%, against a bar of 13% and 44% for predicting no change", "least_change_taken_as_resolved": "22%"}, "refractive index": {"bar": "missed, with an error in a change of 11%, against a bar of 3.5% and 22% for predicting no change", "least_change_taken_as_resolved": "13%"}, "mean bond length": {"bar": "missed, with an error in a change of 2.7% among films, against a bar of 2% and 22% for predicting no change", "least_change_taken_as_resolved": "4%"}, "mean coordination number": {"bar": "missed, with an error in a change of 13% (15% among films), against a bar of 10% and 69% for predicting no change", "least_change_taken_as_resolved": "17%"}}, "failed": {"Tauc gap, between like materials": "an error in a change of 29%, against a bar of 9% and 24% for predicting no change"}}, "atoms_in_the_cell": {"Ge": 30, "Se": 34, "Te": 36}, "density_g_per_cm3": 4.877, "youngs_modulus_gpa": 21.641, "mean_coordination": 2.64, "mean_bond_length_angstrom": 2.525, "formation_energy_ev_per_atom": -0.06, "static_dielectric_constant": 17.088, "refractive_index": 3.469, "tauc_gap_ev": 0.826, "bulk_modulus_gpa": 14.807, "shear_modulus_gpa": 8.612, "electronic_dielectric_constant": 10.86, "hse06_gap_between_levels_at_gamma_ev": 0.95, "failures": [], "structure_from_the_learned_potential": {"cubic_cell_side_angstrom": 14.679, "positions_angstrom": {"Ge": [[7.269, 4.022, 2.635], [4.043, 4.379, 11.652], [10.556, 0.819, 8.216], [4.078, 1.915, 3.131], [7.284, 2.027, 6.534], [2.563, 8.032, 2.171], [8.376, 6.917, 8.021], [13.014, 8.544, 12.361], [0.658, 3.943, 4.432], [4.281, 0.522, 5.261], [9.397, 4.937, 5.58], [6.911, 5.561, 12.913], [10.575, 6.246, 10.828], [7.766, 7.458, 1.179], [8.292, 13.423, 9.327], [7.864, 11.221, 2.571], [10.762, 11.268, 3.556], [0.701, 13.454, 9.192], [5.953, 9.606, 7.65], [12.646, 12.03, 12.017], [1.696, 12.445, 6.372], [13.67, 7.302, 8.938], [14.006, 2.008, 1.291], [2.354, 2.19, 13.629], [12.664, 0.758, 12.833], [3.248, 9.707, 4.88], [1.574, 4.472, 8.25], [8.899, 13.965, 0.685], [5.566, 11.802, 10.232], [11.467, 8.134, 5.8]], "Se": [[4.623, 9.745, 9.625], [4.008, 12.935, 11.645], [14.279, 11.604, 10.3], [6.113, 5.738, 1.503], [5.111, 10.901, 5.795], [12.194, 5.468, 9.141], [1.018, 6.752, 7.695], [8.752, 11.397, 4.774], [6.065, 13.313, 8.468], [11.33, 10.081, 11.711], [6.6, 0.051, 5.185], [8.916, 4.621, 7.977], [2.725, 10.378, 2.63], [11.115, 13.816, 11.939], [9.897, 10.961, 1.341], [1.223, 10.144, 6.064], [11.921, 1.19, 0.375], [2.838, 12.686, 8.404], [13.318, 3.267, 3.238], [0.406, 3.436, 14.496], [11.78, 6.623, 12.889], [5.219, 6.369, 11.26], [8.121, 10.269, 8.039], [0.383, 7.011, 2.091], [6.972, 4.257, 5.003], [6.746, 13.205, 1.873], [9.317, 8.099, 9.844], [2.953, 13.308, 4.526], [0.107, 8.113, 10.854], [9.073, 7.694, 5.81], [3.788, 4.161, 13.999], [14.354, 13.563, 7.004], [12.164, 9.389, 3.876], [6.145, 2.052, 1.929]], "Te": [[3.425, 7.545, 14.405], [14.651, 2.96, 6.787], [9.858, 0.289, 3.29], [9.781, 4.049, 1.943], [13.319, 11.921, 14.575], [3.658, 7.158, 4.44], [8.706, 1.229, 9.981], [2.789, 4.142, 2.917], [6.352, 9.151, 2.532], [8.051, 11.459, 11.166], [2.46, 11.073, 12.515], [1.354, 0.886, 10.625], [6.091, 0.543, 12.796], [10.063, 6.777, 2.241], [12.563, 9.355, 7.798], [5.415, 2.353, 10.755], [9.038, 4.367, 11.622], [7.831, 8.052, 13.354], [0.371, 14.284, 12.85], [1.51, 4.457, 10.876], [12.106, 13.519, 3.727], [4.545, 10.011, 14.039], [0.615, 14.658, 2.3], [3.997, 4.019, 7.383], [10.013, 1.957, 5.856], [3.069, 0.44, 1.137], [3.662, 1.282, 7.693], [12.979, 1.346, 9.154], [7.324, 12.302, 13.792], [8.331, 1.621, 14.069], [14.559, 9.516, 14.276], [0.288, 6.681, 4.665], [5.866, 7.045, 7.328], [12.27, 5.806, 5.032], [10.31, 12.936, 7.789], [12.482, 2.878, 11.347]]}}, "structure_relaxed_by_dft": {"cubic_cell_side_angstrom": 14.766, "positions_angstrom": {"Ge": [[7.273, 4.144, 2.541], [4.122, 4.445, 11.698], [10.678, 0.707, 8.179], [4.08, 1.987, 3.166], [7.332, 2.147, 6.542], [2.495, 8.206, 2.25], [8.485, 6.927, 8.086], [13.096, 8.486, 12.345], [0.633, 4.015, 4.406], [4.264, 0.62, 5.324], [9.422, 5.03, 5.525], [7.021, 5.602, 13.004], [10.717, 6.155, 10.802], [7.72, 7.607, 1.08], [8.376, 13.456, 9.366], [7.803, 11.324, 2.626], [10.703, 11.32, 3.648], [0.695, 13.521, 9.328], [6.082, 9.666, 7.724], [12.73, 12.024, 12.151], [1.783, 12.604, 6.489], [13.798, 7.195, 8.943], [14.131, 2.014, 1.292], [2.421, 2.193, 13.681], [12.727, 0.683, 13.015], [3.265, 9.814, 5.006], [1.718, 4.501, 8.265], [8.806, 14.106, 0.682], [5.649, 11.858, 10.321], [11.52, 8.127, 5.808]], "Se": [[4.736, 9.793, 9.698], [4.142, 12.989, 11.772], [14.279, 11.662, 10.339], [6.059, 5.881, 1.479], [5.175, 10.958, 5.891], [12.349, 5.346, 9.132], [1.067, 6.757, 7.693], [8.679, 11.443, 4.853], [6.151, 13.338, 8.526], [11.417, 10.061, 11.792], [6.596, 0.153, 5.229], [9.004, 4.633, 7.932], [2.778, 10.547, 2.767], [11.155, 13.791, 12.217], [9.844, 11.029, 1.415], [1.257, 10.308, 6.196], [11.998, 1.259, 0.46], [2.879, 12.817, 8.556], [13.412, 3.205, 3.28], [0.444, 3.408, 14.554], [11.871, 6.544, 12.872], [5.261, 6.472, 11.428], [8.276, 10.267, 8.092], [0.226, 7.367, 2.165], [7.033, 4.362, 4.916], [6.675, 13.287, 1.867], [9.524, 8.055, 9.893], [3.031, 13.415, 4.62], [0.111, 8.113, 10.831], [9.109, 7.717, 5.856], [3.801, 4.191, 14.035], [14.507, 13.696, 7.1], [12.198, 9.515, 3.968], [6.134, 2.154, 1.91]], "Te": [[3.472, 7.7, 14.592], [0.164, 2.961, 6.75], [9.792, 0.236, 3.341], [9.709, 4.23, 1.63], [13.367, 11.704, 14.697], [3.565, 7.26, 4.523], [8.841, 1.167, 9.955], [2.768, 4.208, 2.9], [6.297, 9.252, 2.497], [8.14, 11.57, 11.27], [2.424, 11.183, 12.478], [1.383, 0.783, 10.876], [6.068, 0.667, 12.799], [9.942, 6.893, 2.288], [12.684, 9.255, 7.828], [5.569, 2.469, 10.754], [9.052, 4.373, 11.564], [7.915, 8.123, 13.345], [0.324, 14.235, 13.023], [1.597, 4.45, 10.869], [12.061, 13.572, 3.744], [4.323, 10.259, 14.33], [0.677, 0.012, 2.321], [4.201, 4.002, 7.523], [10.06, 1.941, 5.847], [3.118, 0.46, 1.158], [3.707, 1.305, 7.809], [13.077, 1.258, 9.226], [7.365, 12.396, 13.932], [8.361, 1.651, 14.103], [0.015, 9.425, 14.162], [0.223, 6.746, 4.693], [5.959, 7.093, 7.446], [12.298, 5.827, 4.895], [10.359, 12.89, 7.808], [12.567, 2.744, 11.44]]}}, "run_times": ["melt and quench on a learned NEP in LAMMPS, and an anneal on PET-MAD-S 1.6, 6 runs (100 atoms): 1,313 to 1,369 s each on 4 vCPUs (AMD EPYC).", "r²SCAN+rVV10 relaxation in VASP, 6 runs (100 atoms): 339 to 1,335 s each on 16 vCPUs (AMD EPYC, Intel Xeon).", "r²SCAN response to a field in VASP, 4 runs (100 atoms): 1,326 to 4,994 s each on 16 vCPUs (AMD EPYC, Intel Xeon).", "r²SCAN+rVV10 force constants in VASP, 4 runs (100 atoms): 506 to 1,123 s each on 16 vCPUs (AMD EPYC, Intel Xeon).", "r²SCAN+rVV10 elastic constants in VASP, 6 runs (100 atoms): 893 to 1,297 s each on 16 vCPUs (AMD EPYC, Intel Xeon).", "HSE06 levels in VASP, 4 runs (100 atoms): 177 to 266 s each on 16 vCPUs (AMD EPYC).", "r²SCAN optical spectrum in VASP, 4 runs (100 atoms): 458 to 817 s each on 16 vCPUs (AMD EPYC, Intel Xeon)."]}